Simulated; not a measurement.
{"formula": "Cs3Sr(BO3)2", "space_group": "P-3m1", "property": "optical response and colour of a metal", "method": {"name": "r²SCAN", "program": "dft", "known_error": "In our tests on 21 metals, its reflectance near 633 nm missed the measured one by 4 percentage points in the median, but by 19 to 28 in copper, TiN and AuAl₂, and in an earlier test by 38 in VN."}, "notes": ["The spectrum is that of independent particles, without local fields or spin–orbit coupling. The free electrons' damping isn't calculated, but taken as 0.1 eV. The transitions between bands are smeared by 0.1 eV, and their lifetimes, which would smooth peaks and dips, are left out.", "A reflectance is a flat surface's at normal incidence, and the colour is that of its mirror reflection in daylight. They and ε are means over polarisations. The film is free-standing and has that mean ε, and the sunlight is AM1.5G. The sphere is far smaller than the wavelength, and a value for a range is a mean over photon energy. The dip is the lowest clear local minimum from 390 to 750 nm, and its place is only rough.", "These are the figures of the magnetic order that is given, and can change much with that order. The plasma energy and colour can be far off if the moments are false.", "The lowest plasmon is taken as the first energy at which ε₁ rises through zero with an ε₂ under 2, or under 5 if that zero is sharp. The strongest peak of energy loss can lie far higher.", "The remaining notes are on the crystal's structure and ground state.", "r²SCAN can give a metal moments that are too large, or that the real one lacks, and can choose the wrong order."], "caution": "The crystal's structure or ground state is in some doubt; see the notes after the results.", "structure": {"cell": {"a": 6.01, "c": 7.444}, "sites": [["Cs", "1a", 0, 0, 0], ["Cs", "2d", "1/3", "2/3", 0.2594], ["Sr", "1b", 0, 0, 0.5], ["B", "2d", "1/3", "2/3", 0.6955], ["O", "6i", 0.2009, 0.7991, 0.694]], "relaxed_in": "r²SCAN", "starting_structure": "a calculated one from the Alexandria database"}, "values": {"unscreened_plasma_energy_of_free_electrons_eV": 0.67, "least_unscreened_plasma_energy_over_polarisations_eV": 0.13, "polarisation_of_plasmon_and_onset": "across c", "lowest_plasmon_eV": 0.44, "interband_onset_eV": null, "width_of_clear_window_above_plasmon_eV": 0.35, "reflectance_percent": {"450 nm": 6, "550 nm": 5, "633 nm": 4, "650 nm": 4}, "permittivity_at_633_nm": {"ε1": 2.2, "ε2": 0.01}, "dip_in_reflectance": {"wavelength_nm": 730, "reflectance_percent": 2}, "interband_ε2": {"0.5 eV": 0.0, "0.75 eV": 0.23, "1 eV": 4.1, "1.25 eV": 1.3, "1.5 eV": 0.76, "2 eV": 0.0, "3 eV": 0.0, "5 eV": 0.08}, "colour_CIELAB": {"L*": 26, "a*": -2, "b*": -5, "C*": 5}, "sunlight_absorbed_by_an_opaque_piece_percent": 92, "daylight_through_a_10_nm_film_percent": 99, "width_of_hyperbolic_range_eV": 0.0, "absorption_of_a_small_sphere_in_water_um2_per_um3": {"400 to 700 nm": 0.03, "700 to 1350 nm": 6.2}, "mean_interband_ε2_from_800_to_2500_nm": 1.5}, "ground_state": {"method": "r²SCAN", "program": "dft", "energy_above_hull_meV_per_atom": 42, "magnetic_order": "ferromagnetic", "kind_of_order_is_decided_in_this_method": false}, "notes_on_the_results": {"notes": ["The free electrons' plasma energy is 0.67 eV (0.8 across c and 0.1 along c). The plasmon is given for light polarised across c, where the crystal conducts best. With the transitions between bands, the lowest plasmon lies at 0.44 eV, where that polarisation's ε₁ rises through zero and ε₂, with the free electrons' part, is 0.74. By axis, the lowest plasmons are: 0.44 eV across c and 0.39 eV along c.", "Up to 8 eV, the mean ε₂ of the transitions between bands has local peaks of 4.5 at 1.0 eV and 0.82 at 4.2 eV. For light polarised across c, the ε₂ of the transitions between bands is already over 1 at 0.3 eV, the lowest energy that is looked at, so no onset is given. But it falls under 1 higher up. Counting only energies below 5 eV, it stays there longest from 1.52 eV, and that stretch ends at 4.09 eV. It stays under 1 from the plasmon up to 0.79 eV, which is a clear window of 0.35 eV.", "At 633 nm, depending on the polarisation, it reflects 3% across c and 6% along c, a contrast of 3 points.", "Between 0.5 and 5 eV, a small sphere of it in water absorbs with its most prominent peak at 1.09 eV, where its cross-section for each volume is 11 μm² per μm³ and ε is 0.08 + 3.5i for the polarisation that absorbs most. The sphere's plasmon needs ε₁ near −3.5 and a small ε₂.", "The remaining notes are on the crystal's structure and ground state.", "The magnetic order is undecided, since a rougher run with opposed spins, which are slight within the atomic spheres, ended near or below parallel spins and wasn't followed up.", "The ground state's Fermi level lies about 0.1 eV above a gap of about 0.4 eV, with 1 electron between them for every 12 atoms, and about 0.2 eV below a gap of about 3.3 eV, with 1 hole between them for every 12 atoms. The crystal's carriers and moments are those of holes in its anions' p bands. A functional without exact exchange spreads such holes too far, and so can a hybrid on the same symmetric structure. A real crystal would probably trap them, on single anions or in bonds between two, and not be a magnetic metal."]}, "run_times": {"this_property": ["r²SCAN single point with independent-particle optics (12 atoms, 448 k-points, 113 bands, k·p interpolation between the k-points, spin-polarised): 31 s on 16 vCPUs (Intel Xeon)."]}}